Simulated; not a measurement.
{"formula": "Cd4Te3S", "space_group": "Pmn2_1", "property": "lattice thermal conductivity", "of": {"temperature_K": 300}, "method": {"name": "the phonons' Boltzmann equation with three-phonon, four-phonon and isotope scattering, and wave-like tunnelling between branches, on forces from r²SCAN+rVV10", "program": "The DFT code, phono3py 4.13 and FourPhonon 1.3, with our own scripts for the force constants", "known_error": "In our test of r²SCAN near 300 K on 44 crystals that are bonded in three dimensions, it lay typically 13% above single crystals' measured values and 50% above polycrystals', and one in ten was off by a factor of 2."}, "notes": ["Te and S are ordered here on sites with like surroundings, over which a real sample may mix them at random. The conductivity is the ordered model's. Scattering by disorder is left out, so the disordered alloy's may be several times lower, above all where it mixes unlike masses.", "The conductivity is a mean over directions, for the perfect lattice as it is at 0 K, whether or not that survives to this temperature.", "The force constants were fitted to the forces in 86 randomly displaced supercells, with Born charges found by perturbation theory with r²SCAN.", "The strongest bonds set the cubic forces' share, which says little of a loosely held atom.", "The carriers' medians are weighted by the heat that each mode carries, and that of the free path needn't be the product of the other two. These medians follow whichever modes still carry the heat, so more scattering can raise them.", "Branches are counted from the lowest at each wavevector.", "The phonons' mesh has 441 wavevectors, and a listed mode's share of the heat is that of all its equivalent wavevectors together. The modes nearest Γ also stand for the longer waves that the mesh misses, so their shares, and those of the lowest frequencies, depend on the mesh. The four-phonon rates are sampled at random, so the lifetime and share of a mode that is scattered mostly that way can be far off.", "Tunnelling between branches is in the conductivity, and is left out of the shares of the heat and of the medians.", "An element's sites are numbered in the order in which the structure lists them.", "Wavevectors q are in the reciprocal axes of the conventional cell.", "The values leave out spin–orbit coupling.", "The remaining notes are on the crystal's structure and ground state.", "The gap in r²SCAN+rVV10 is typically 20 to 30% too narrow, by our tests.", "With spin–orbit coupling a gap in r²SCAN+rVV10 is usually too narrow, so it needn't be nearer the real one than the gap without."], "caution": "The crystal's structure or ground state is in some doubt; see the notes after the results.", "values": {"conductivity_W_per_m_K": 2.8, "conductivity_by_axis_W_per_m_K": {"a": 2.7, "b": 2.6, "c": 3.1}, "isotopically_pure_conductivity_W_per_m_K": 2.9, "conductivity_in_100_nm_grains_W_per_m_K": 1.4, "conductivity_by_axis_within_one_100_nm_grain_W_per_m_K": {"a": 1.4, "b": 1.3, "c": 1.5}, "frequency_below_which_heat_is_carried_in_100_nm_grains_cm-1": {"50%": 29, "90%": 79}, "percent_of_heat_by_the_lowest_three_branches_in_100_nm_grains": 54, "lattice_thermal_diffusivity_mm2_per_s": 2.3, "isochoric_heat_capacity_MJ_per_m3_K": 1.25, "heat_carriers": {"median_free_path_nm": 130, "median_speed_km_per_s": 1.5, "median_lifetime_ps": 79, "percent_of_heat_capacity_that_carries_half_the_heat": 0.52}, "frequency_below_which_heat_is_carried_cm-1": {"50%": 21, "90%": 58}, "percent_of_heat_by_frequency_cm-1": {"0 to 20": 45, "20 to 30": 30, "30 to 40": 7, "40 to 50": 5, "50 to 60": 3, "60 to 70": 2, "70 to 80": 2, "over 80": 5}, "percent_of_heat_by_branch": {"1": 25, "2": 28, "3": 23, "4": 2, "5": 1, "6": 1, "7 to 48": 20}, "modes_that_carry_the_most_heat": [{"branch": 3, "at": "q = (0, 1/7, 0)", "equivalent_wavevectors": 2, "frequency_cm-1": 21, "speed_km_per_s": 3.2, "lifetime_ps": 150, "percent_of_heat": 4.7}, {"branch": 3, "at": "q = (0, 0, 1/9)", "equivalent_wavevectors": 2, "frequency_cm-1": 19, "speed_km_per_s": 3.8, "lifetime_ps": 140, "percent_of_heat": 4.4}, {"branch": 3, "at": "q = (1/7, 0, 0)", "equivalent_wavevectors": 2, "frequency_cm-1": 18, "speed_km_per_s": 3.2, "lifetime_ps": 160, "percent_of_heat": 4.2}, {"branch": 3, "at": "q = (1/7, 0, 1/9)", "equivalent_wavevectors": 4, "frequency_cm-1": 24, "speed_km_per_s": 3.2, "lifetime_ps": 78, "percent_of_heat": 3.3}, {"branch": 2, "at": "q = (1/7, 1/7, 1/9)", "equivalent_wavevectors": 8, "frequency_cm-1": 15, "speed_km_per_s": 1.7, "lifetime_ps": 140, "percent_of_heat": 3.2}, {"branch": 2, "at": "q = (0, 1/7, 1/9)", "equivalent_wavevectors": 4, "frequency_cm-1": 14, "speed_km_per_s": 1.9, "lifetime_ps": 170, "percent_of_heat": 2.7}, {"branch": 3, "at": "q = (0, 1/7, 1/9)", "equivalent_wavevectors": 4, "frequency_cm-1": 26, "speed_km_per_s": 3.2, "lifetime_ps": 58, "percent_of_heat": 2.6}, {"branch": 1, "at": "q = (1/7, 1/7, 1/9)", "equivalent_wavevectors": 8, "frequency_cm-1": 14, "speed_km_per_s": 1.4, "lifetime_ps": 140, "percent_of_heat": 2.3}], "heat_capacity_weighted_anharmonic_linewidth_percent_of_frequency": 2.6, "cubic_forces_at_classical_thermal_displacements_percent_of_harmonic": 24, "four_phonon_percent_of_heat_carrying_phonons_scattering": 26, "tunnelling_percent_of_conductivity": 4}, "structure": {"cell": {"a": 8.967, "b": 7.758, "c": 7.35}, "sites": [["Cd", "2a", 0, 0.1373, 0], ["Cd", "2a", 0, 0.8262, 0.4629], ["Cd", "4b", 0.2339, 0.6756, 0.0019], ["Te", "2a", 0, 0.1593, 0.6167], ["Te", "4b", 0.248, 0.3298, 0.1184], ["S", "2a", 0, 0.8284, 0.1166]], "relaxed_in": "r²SCAN+rVV10", "starting_structure": "a calculated one from the Alexandria database"}, "ground_state": {"method": "r²SCAN+rVV10", "program": "dft", "energy_above_hull_meV_per_atom": 14, "magnetic_order": "none"}, "notes_on_the_results": {"notes": ["The conductivity would be 40% higher without four-phonon scattering, and 1% lower in the relaxation-time approximation.", "Our own correction for the longest sound waves, which phono3py's mesh samples poorly, gives 16% of the conductivity.", "The grains' walls are taken to scatter every phonon. The conductivity in grains includes 0.11 W/(m K) of tunnelling, which was calculated again with the walls' scattering added to the modes' widths. The values by axis within one grain include tunnelling.", "Tunnelling isn't calculated again for the mean values without four-phonon scattering and with one isotope of each element, but is held at 0.11 W/(m K).", "By the fitted force constants, the lowest optical mode at Γ is 27 cm⁻¹, moving the atoms mostly along a, with 52% of its kinetic energy on Cd (26% on Cd1 and 25% on Cd2) and 48% on Te (47% on Te2); and the lowest mode of the waves that double the cell, at q = (0, 1/2, 0), is 21 cm⁻¹, moving the atoms mostly along a, with 53% of its kinetic energy on Cd (22% on Cd1 and 19% on Cd2) and 45% on Te (38% on Te2). Under 40 cm⁻¹ the fit can be off by tens of cm⁻¹, and can hide a weak instability. A mode can be low because its atoms are heavy, so these shares needn't show which atom is held most loosely.", "A separate calculation of its harmonic spectrum, by frozen waves, found no imaginary mode at its own wavevectors.", "The remaining notes are on the crystal's structure and ground state.", "The ground state's band edges weren't searched for again with spin–orbit coupling, so its gap with that may be too wide."]}, "run_times": {"this_property": ["Drawing of randomly displaced supercells: 2 s on 4 vCPUs (AMD EPYC).", "r²SCAN+rVV10 single point, 90 runs: from 11 s (48 atoms, 4 k-points) to 71 s (80 atoms, 2×2×2 k-mesh) on 16 vCPUs, summing to 39 min.", "r²SCAN DFPT permittivity and Born charges with their ground state (16 atoms, 54 k-points, 250-point k-mesh for the density and further k-points of its own for the field's response): 5.6 min on 16 vCPUs (AMD EPYC).", "phono3py and FourPhonon, phonon Boltzmann transport with three-phonon scattering and randomly sampled four-phonon processes, after a fit of force constants to given forces (16 atoms, 441 three-phonon q-points): 3.4 min on 16 vCPUs (AMD EPYC).", "Together these used 13 vCPU-hours."]}}